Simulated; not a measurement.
{"formula": "CdGa4As4S", "space_group": "R3m", "property": "point defect", "of": {"defect": "Ga on Cd's site"}, "method": {"name": "HSE06 supercell at one k-point, with the atoms held where r²SCAN left them after a search in PBEsol, and corrected for its size", "program": "VASP 6.6.1, with our DFT code for the band gap and the permittivities, and pydefect 0.10.1 for the correction", "known_error": "This sort of defect wasn't checked systematically, but donors' levels deeper than 0.1 eV were 0.3 eV from measured ones on average, and anion vacancies' 0.5 eV."}, "notes": ["Charges from +1 to −1 were calculated, in a supercell of 70 atoms whose images lie 10.6 Å apart. There, at one mean-value k-point, away from Γ, VASP relaxed ten defect structures with PBEsol, and then, with r²SCAN, the best at each charge that the defect held. A relaxation stops, often at its first step in the second functional, once it is predicted to gain under 4 meV more in the first or 8 meV in the second, and that gain is counted. One that runs out of steps may have up to 50 meV left. The size correction (after Kumagai and Oba) uses a static permittivity of 12.7 to 13.0 by axis.", "A shallow level's depth isn't the hybrid's own, since the model takes its mass and permittivity from the study in r²SCAN."], "caution": "Some of these results are doubtful; see the notes after them.", "values": {"host_band_gap_eV": 1.24, "stable_charges": [1, 0], "transition_levels": [{"charges": "+1/0", "above_valence_band_eV": 1.24, "below_conduction_band_eV": 0.0, "kind": "shallow donor"}]}, "structure": {"cell": {"a": 4.02, "c": 49.762}, "sites": [["Cd", "3a", 0, 0, 0], ["Ga", "3a", 0, 0, 0.1997], ["Ga", "3a", 0, 0, 0.4016], ["Ga", "3a", 0, 0, 0.5984], ["Ga", "3a", 0, 0, 0.8006], ["As", "3a", 0, 0, 0.0521], ["As", "3a", 0, 0, 0.2492], ["As", "3a", 0, 0, 0.4512], ["As", "3a", 0, 0, 0.8502], ["S", "3a", 0, 0, 0.6447]], "relaxed_in": "r²SCAN", "starting_structure": "a calculated one from the Materials Project"}, "ground_state": {"method": "r²SCAN", "program": "our DFT code", "energy_above_hull_meV_per_atom": 7, "magnetic_order": "none"}, "notes_on_the_results": {"notes": ["VASP then ran HSE06 on three of the defect's structures and on the perfect cell, with the atoms held. Those are the states that were stable in r²SCAN or might become so, and the hybrid hasn't tested any other charge. The valence-band top is the perfect cell's highest level, moved by r²SCAN's step from its k-point to the true top, and the gap of 1.2 eV is HSE06's by our DFT code.", "As the Fermi level rises through the gap, the defect's charge goes from +1 to 0. (+1/0) is shallow: no deeper state of its electron was found, and a hydrogen-like model with a calculated band mass of 0.08 free-electron masses binds it by under 0.01 eV. No negative state was found to be stable in the gap (though the crossing (+1/−1) lies only 0.37 eV inside the conduction band).", "Counting from the valence-band top, the study from r²SCAN's energies, in the same gap, has (+1/0) shallow, under 0.01 eV from the conduction-band bottom by a hydrogen-like model.", "At a charge of +1, it has 3 S at 2.35 Å and 1 As at 2.49 Å, where Cd had 3 S at 2.56 Å and 1 As at 2.59 Å.", "Places off the site weren't searched at a charge of +1, and so small an ion may lie lower at one. Only the nearest neighbours are listed, so longer bonds may be left out.", "The remaining notes are on the crystal's structure and ground state.", "At its size, the gap in r²SCAN is typically 20 to 40% too narrow, by our tests, and can be under half the real one."]}, "run_times": {"this_property": ["Our DFT code, r²SCAN single point (10 atoms, 49 k-points): 11 s on 4 vCPUs (AMD EPYC).", "Our DFT code, HSE06 single point (10 atoms, 100 k-points): 47 min on 16 vCPUs (AMD EPYC).", "Our DFT code, r²SCAN single point with band energies (10 atoms, 100 k-points, bands at 4 k-points): 13 s on 4 vCPUs (AMD EPYC).", "Our DFT code, r²SCAN DFPT Γ-point phonons, permittivity and Born charges with their ground state (10 atoms, 121 k-points, 484-point k-mesh for the density and further k-points of its own for the field's response): 3.7 min on 16 vCPUs (AMD EPYC).", "pydefect, finite-size charge corrections, 11 runs: 2 to 3 s each on 4 vCPUs, summing to 25 s.", "Its runs, timed or not, include those on the perfect crystal, and the semilocal search for the defect's structures."]}}